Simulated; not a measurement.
{"formula": "Na3Tl2NbSe6", "space_group": "C2/m", "property": "orbital make-up of the electronic states", "method": {"name": "r²SCAN+rVV10, with Löwdin's projections of the states", "program": "our DFT code", "known_error": "In our tests on 61 crystals, our DFT code and VASP agreed within 0.05 eV on a centre and 1 point on a share nine times in ten, but another choice of orbitals often changes a share by 10 to 60% of itself, and typically moves a centre by 0.1 eV, or by 0.3 for an early metal's d and 0.7 for a metal's p."}, "notes": ["Our DFT code projects the states on free atoms' orbitals, made orthogonal by Löwdin's method, and our own script averages over energy, so counts and shares are approximate.", "A shell's centre is the mean energy of the middle 80% of its filled states, over all its element's atoms, and its marks are the means around their 10% and 90% points. Its count includes its share of the bonds, so a formally empty shell has one too.", "Energies are from the Fermi level, and states are counted down to −17 eV. A shell may have gaps between its marks, so its centre is a mean and needn't be a level. Weight in a distant band can pull a mark far out, and the centre too.", "Densities of states are of both spins, and are converged to about 5%, except beside narrow peaks and in dips. Those at the Fermi level are averaged over about 0.1 eV, so beside a steep edge they take in its tail.", "The rest of the states lies in shells that aren't named, such as most elements' outer s, or in no orbital, as between the atoms. Most metals' empty p shells aren't projected on, so their neighbours' counts and shares take in part of that weight.", "These states are calculated without spin–orbit coupling, which would split Se 4p and Tl 6p."], "values": {"filled_shells": {"Tl 6s": {"electrons_per_atom": 1.5, "centre_eV": -5.36, "lower_mark_eV": -8.1, "upper_mark_eV": -0.8}, "Tl 6p": {"electrons_per_atom": 1.4, "centre_eV": null, "lower_mark_eV": null, "upper_mark_eV": -1.6}, "Nb 4d": {"electrons_per_atom": 3.8, "centre_eV": null, "lower_mark_eV": null, "upper_mark_eV": -0.6}, "Se 4p": {"electrons_per_atom": 4.7, "centre_eV": -2.43, "lower_mark_eV": -4.5, "upper_mark_eV": -0.9}}, "states_at_the_fermi_level_per_eV_per_atom": 0.13, "mean_states_per_eV_per_atom_in_ranges_from_the_fermi_level": {"−1.5 to 0 eV": 0.56, "−0.3 to 0 eV": 0.18, "0 to 0.3 eV": 0.14, "0 to 1.5 eV": 0.31}, "shares_at_the_fermi_level_percent": {"Se 4p": 44, "Nb 4d": 31, "Tl 6s": 20, "Tl 6p": 3, "the rest": 3}, "states_at_the_fermi_level_per_eV_per_atom_of_its_element": {"Tl 6s": 0.16, "Tl 6p": 0.025, "Nb 4d": 0.49, "Se 4p": 0.12}}, "structure": {"cell": {"a": 7.131, "b": 12.329, "c": 7.101, "beta": 109.89}, "sites": [["Na", "2a", 0, 0, 0], ["Na", "4g", 0, 0.3218, 0], ["Tl", "4h", 0, 0.1649, 0.5], ["Nb", "2d", 0, 0.5, 0.5], ["Se", "4i", 0.28, 0, 0.727], ["Se", "8j", 0.2251, 0.3498, 0.7272]], "relaxed_in": "r²SCAN+rVV10", "starting_structure": "a calculated one from the Alexandria database"}, "ground_state": {"method": "r²SCAN+rVV10", "program": "our DFT code", "energy_above_hull_meV_per_atom": 23, "magnetic_order": "none"}, "notes_on_the_results": {"notes": ["Part of Tl 6p lies far down, among the s bands, which pull its lower mark down to −12.9 eV, and can pull its centre too, which comes out at −5.49 eV, so neither is given as a value.", "Part of Nb 4d lies far down, among the s bands, which pull its lower mark down to −8.1 eV, and can pull its centre too, which comes out at −2.98 eV, so neither is given as a value.", "Within 1.5 eV of the Fermi level the density of states, per eV and atom and averaged over about 0.1 eV, is highest (0.98) at −1.10 eV. It stays above half of that from −1.83 to −0.73 eV, which reaches beyond those 1.5 eV. Within 1.5 eV of the Fermi level it is lowest (0.098) at +0.10 eV."]}, "run_times": {"this_property": ["Our DFT code, r²SCAN+rVV10 single point with density of states (12 atoms, 6×6×6 k-mesh, 1,210-point k-mesh for the density of states): 58 s on 16 vCPUs (Intel Xeon)."]}}